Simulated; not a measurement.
{"formula": "Mn2Rh9Cu", "space_group": "P4/mmm", "property": "Bader charges", "method": {"name": "r²SCAN, with Bader's analysis of the density", "program": "our DFT code", "known_error": "In our tests on over 100 crystals, our DFT code's and VASP's mean charges of an element differed by 0.01 e in the median, and by about 0.3 e at most, in perchlorates, where our DFT code's match a calculation with all the electrons."}, "notes": ["Sites are numbered by element in the order of the structure's list, and are given only where an element's atoms differ by 0.05 e or more.", "A Bader charge is not an oxidation state: in a salt it's usually smaller, and in an alloy it also counts how the atoms share the space.", "Our own script averages the atoms' charges, and gives any maximum of the density on a bond between two like atoms of a non-metal or metalloid to those atoms.", "Electrons between the atoms, as in an electride, count as an atom's unless the density has a maximum there.", "The remaining notes are on the crystal's structure and ground state.", "r²SCAN can give a metal moments that are too large, or that the real one lacks, and can choose the wrong order."], "caution": "The crystal's structure or ground state is in some doubt; see the notes after the results.", "structure": {"cell": {"a": 3.791, "c": 11.326}, "sites": [["Mn", "2g", 0, 0, 0.3318], ["Rh", "1c", 0.5, 0.5, 0], ["Rh", "2e", 0, 0.5, 0.5], ["Rh", "2h", 0.5, 0.5, 0.3328], ["Rh", "4i", 0, 0.5, 0.1656], ["Cu", "1a", 0, 0, 0]], "relaxed_in": "r²SCAN", "starting_structure": "a calculated one from the Alexandria database"}, "values": {"mean_charges_e": {"Mn": 0.92, "Rh": -0.23, "Cu": 0.27}, "charges_of_unlike_sites_e": {"Rh1": -0.11, "Rh2": -0.3, "Rh3": -0.29, "Rh4": -0.2}, "mean_basin_volumes_Å3": {"Mn": 9.7, "Rh": 14.8, "Cu": 10.4}}, "ground_state": {"method": "r²SCAN", "program": "our DFT code", "energy_above_hull_meV_per_atom": 43, "magnetic_order": "antiferromagnetic"}, "notes_on_the_results": {"notes": ["The remaining notes are on the crystal's structure and ground state.", "In its magnetic order, a distortion strains the crystal by up to 0.3%, which is averaged out in the structure that is given."]}, "run_times": {"this_property": ["Our DFT code, r²SCAN single point with Bader charges (24 atoms, 320 k-points, spin-polarised): 1.9 min on 16 vCPUs (AMD EPYC)."]}}